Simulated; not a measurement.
{"formula": "Cd4TeSe3", "space_group": "Pmm2", "property": "band gap under pressure", "method": {"name": "r²SCAN+rVV10, from cells of slightly less and more volume with the shape and atoms relaxed, at 0 K", "program": "dft", "known_error": "In our tests of r²SCAN on nine mostly stiff crystals without moments, the gap's dE/d ln V was on average 1.0 eV from the measured one and its dE/dP 7 meV per GPa, though a soft crystal's error per GPa can be many times that."}, "notes": ["The slopes leave out spin–orbit coupling, which can change them.", "The remaining notes are on the crystal's structure and ground state.", "Without spin–orbit coupling, a narrow gap in r²SCAN+rVV10 of a compound of Sb, Te, Hg or Tl can be too wide as well as too narrow.", "With spin–orbit coupling a gap in r²SCAN+rVV10 is usually too narrow, so it needn't be nearer the real one than the gap without."], "values": {"gap_slope_with_pressure_meV_per_GPa": 43.1, "gap_slope_with_log_volume_eV": -2.18, "least_direct_gap_slope_with_log_volume_eV": -2.18, "hydrostatic_bulk_modulus_GPa": 50.7}, "structure": {"cell": {"a": 4.392, "b": 8.785, "c": 6.19}, "sites": [["Cd", "1a", 0, 0, 0], ["Cd", "1b", 0, 0.5, 0.0378], ["Cd", "2h", 0.5, 0.2617, 0.5376], ["Te", "1c", 0.5, 0, 0.2791], ["Se", "1d", 0.5, 0.5, 0.2778], ["Se", "2g", 0, 0.2586, 0.7787]], "relaxed_in": "r²SCAN+rVV10", "starting_structure": "a calculated one from the Materials Project"}, "ground_state": {"method": "r²SCAN+rVV10", "program": "dft", "energy_above_hull_meV_per_atom": 8, "band_gap_eV": 0.83, "band_gap_with_spin_orbit_eV": 0.71, "magnetic_order": "none"}, "notes_on_the_results": {"notes": ["With 2% less and more volume (steps of 0.02 in ln V), and the shape and atoms relaxed, the pressure changes by +1.06 and −0.97 GPa, which is a bulk modulus of 50.7 GPa. Each 1% of volume changes a by 0.32%, b by 0.33% and c by 0.35%.", "The r²SCAN+rVV10 gap changes by +43 meV when squeezed and by −44 meV when stretched, so dE/d ln V is −2.18 eV and dE/dP is 43.1 meV per GPa.", "The gap stays direct, so the least direct gap has nearly the same slope."]}, "run_times": {"this_property": ["r²SCAN+rVV10 relaxation in a fixed cell, 8 runs (8 atoms, 144 k-points): from 13 s (1 step) to 65 s (4 steps) on 16 vCPUs, summing to 4.0 min.", "r²SCAN+rVV10 single point with band energies, 3 runs (8 atoms, 96 k-points): from 23 s to 25 s (both of those: bands at 36 k-points) on 4 vCPUs (AMD EPYC), summing to 73 s.", "Together these used 70 vCPU-minutes."]}}